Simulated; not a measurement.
{"formula": "Cu3Ti2Nb2O12", "space_group": "C2/m", "property": "magnetic ordering temperature, exchange couplings and magnons", "method": {"name": "r²SCAN+U (U = 3 eV on Cu and 1.4 eV on Ti) fit to collinear orders' energies, with a classical Monte Carlo", "program": "The DFT code and UppASD 6.0.2", "known_error": "Our tests had too few crystals with such spins to give its error."}, "notes": ["The couplings are from the energies of collinear orders, with the relaxed crystal held. 23 runs were made, in cells of up to 38 atoms. The k-meshes have 27 to 45 points.", "The magnons are from linear spin-wave theory without anisotropy.", "Without a U, this fit gave KCuF₃ five times its measured temperature, so with spins on Cu its temperatures may be far too high.", "The Curie–Weiss temperature is much rougher than an ordering temperature, and can have the wrong sign where couplings compete.", "A coupling's neighbours are the number of such pairs that an atom of its first site has, on average.", "With the same couplings, quantum spins S would have mean-field and Curie–Weiss temperatures (S + 1)/S times as large as these classical ones.", "With a U the couplings and magnons may still be too strong. Classical spins order too low, which can hide that in the temperature.", "An element's sites are numbered as they come in the structure.", "The remaining notes are on the crystal's structure and ground state.", "In our tests on ten oxides and oxychlorides of divalent Cu, the gap in r²SCAN with a U missed measured ones by 0.4 eV on average, and was from 1.0 too narrow to 0.4 too wide.", "r²SCAN+U can choose the wrong magnetic order, or give one to a crystal that really has none."], "structure": {"cell": {"a": 10.475, "b": 7.45, "c": 7.443, "beta": 134.69}, "sites": [["Cu", "2a", 0, 0, 0], ["Cu", "2b", 0, 0.5, 0], ["Cu", "2c", 0, 0, 0.5], ["Ti", "4e", 0.25, 0.25, 0], ["Nb", "4f", 0.25, 0.25, 0.5], ["O", "4i", 0.3148, 0, 0.0028], ["O", "4i", 0.3195, 0, 0.6303], ["O", "8j", 0.0002, 0.1886, 0.6831], ["O", "8j", 0.1887, 0.183, 0.1883]], "relaxed_in": "r²SCAN+U (U = 3 eV on Cu and 1.4 eV on Ti)", "starting_structure": "a calculated one from the Materials Project"}, "values": {"neel_temperature_K": 20, "mean_field_temperature_K": 28, "curie_weiss_temperature_K": -16, "model_keeps_the_order": true, "magnon_bandwidth_meV": 19, "fastest_magnon_speed_km_per_s": 7.3, "slowest_magnon_speed_km_per_s": 4.1, "mean_spins_with_what_they_induce_μB": {"Cu1": 1.0, "Cu2": 1.0, "Cu3": 1.0}, "chief_couplings": [{"pair": "Cu1–Cu3", "distance_Å": 3.72, "neighbours": 2, "spins": "opposed", "J_meV": 0.22}, {"pair": "Cu1–Cu3", "distance_Å": 5.27, "neighbours": 4, "spins": "parallel", "J_meV": 0.31}, {"pair": "Cu2–Cu3", "distance_Å": 3.72, "neighbours": 2, "spins": "opposed", "J_meV": 0.33}, {"pair": "Cu2–Cu3", "distance_Å": 5.27, "neighbours": 4, "spins": "parallel", "J_meV": 0.35}, {"pair": "Cu1–Cu2", "distance_Å": 3.73, "neighbours": 2, "spins": "opposed", "J_meV": 0.32}, {"pair": "Cu1–Cu2", "distance_Å": 5.24, "neighbours": 2, "spins": "parallel", "J_meV": 0.31}, {"pair": "Cu1–Cu2", "distance_Å": 5.29, "neighbours": 2, "spins": "parallel", "J_meV": 0.4}, {"pair": "Cu1–Cu1", "distance_Å": 6.43, "neighbours": 4, "spins": "opposed", "J_meV": -0.43}, {"pair": "Cu1–Cu1", "distance_Å": 6.47, "neighbours": 4, "spins": "opposed", "J_meV": -1.12}, {"pair": "Cu1–Cu1", "distance_Å": 7.44, "neighbours": 2, "spins": "parallel", "J_meV": -0.85}, {"pair": "Cu2–Cu2", "distance_Å": 6.43, "neighbours": 4, "spins": "opposed", "J_meV": -0.56}, {"pair": "Cu2–Cu2", "distance_Å": 6.47, "neighbours": 4, "spins": "opposed", "J_meV": -0.94}, {"pair": "Cu2–Cu2", "distance_Å": 7.44, "neighbours": 2, "spins": "parallel", "J_meV": -0.96}, {"pair": "Cu3–Cu3", "distance_Å": 6.43, "neighbours": 4, "spins": "opposed", "J_meV": -1.49}, {"pair": "Cu3–Cu3", "distance_Å": 6.47, "neighbours": 4, "spins": "opposed", "J_meV": -0.31}, {"pair": "Cu3–Cu3", "distance_Å": 7.44, "neighbours": 2, "spins": "parallel", "J_meV": -0.3}]}, "ground_state": {"method": "r²SCAN+U", "program": "dft", "energy_above_hull_meV_per_atom": 25, "magnetic_order": "antiferromagnetic"}, "notes_on_the_results": {"notes": ["They are fitted to E = −Σ J e·e over pairs of unit vectors, so a positive J favours parallel spins. There are 16 couplings, out to 7.4 Å, which take in those of longer bonds. The fit has no separate term for 6 bonds within that reach, the shortest at 7.45 Å, so their couplings are either missing or taken in by others. The fit misses the energies by 0.00 meV per spin, where those energies span 8.1 meV per spin.", "All of one atom's couplings add up to: Cu1 +6.09, Cu2 +5.59, Cu3 +8.15 meV. In such a sum each counts as positive where it favours this order. In the model, parallel spins lie 5.3 meV per spin above this order, with the structure held.", "In the model this order is stable against every small turn, so no spiral, canting or other order lies lower."]}, "run_times": {"this_property": ["r²SCAN+U single point, 19 runs (38 atoms, spin-polarised): from 16 s (3×3×3 k-mesh) to 43 s (30 k-points) on 16 vCPUs (AMD EPYC), summing to 7.0 min.", "r²SCAN+U single point, 4 runs (19 atoms, 45 k-points, spin-polarised): 13 to 24 s each on 4 vCPUs (AMD EPYC), summing to 71 s.", "UppASD, classical Heisenberg Monte Carlo temperature scan with the model's ground state and spin waves (6 spins and 66 couplings per cell, supercells of some thousands of spins): 15 s on 16 vCPUs (Intel Xeon).", "Together these used 2.0 vCPU-hours."]}}